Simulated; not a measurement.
{"formula": "Na2Y2UTe6", "space_group": "C2/m", "property": "effective masses", "method": {"name": "r²SCAN+rVV10 without spin–orbit coupling or phonons, as the bare bands' conductivity masses, averaged over each edge's carriers at 300 K", "program": "The DFT code and BoltzTraP2 26.3.1"}, "notes": ["A carrier's mass is the harmonic mean over directions.", "The distance to the next band is the least at one k-point, among the states within 0.1 eV of the edge.", "The masses are averaged over magnetic domains.", "The moments are held in their order, which a real crystal may have lost at 300 K. Another order, even of nearly the same energy, can halve or double a heavy mass.", "Values are capped at 50 mₑ. A heavier mass is only rough, and the interpolation's noise can make it far too light.", "In reality an actinide's 5f bands are much changed by spin–orbit coupling and by correlation, which are left out, so the figures for any edge that is made of them are only a rough guide.", "The remaining notes are on the crystal's structure and ground state.", "A partly filled 5f shell has several states in r²SCAN, and a calculation can end in one that is up to 0.1 eV per atom above the lowest, with another gap and another ranking of the magnetic orders.", "The ground state's moments on uranium are the spins alone, without the orbital moments that spin–orbit coupling brings. The real moments on uranium, and their order, may be quite different, or they may vanish.", "With moments on an open 5f shell, the gap in r²SCAN+rVV10 was typically one to two thirds of HSE06's in our tests, both without spin–orbit coupling, which may narrow them.", "With spin–orbit coupling a gap in r²SCAN+rVV10 is usually too narrow, so it needn't be nearer the real one than the gap without.", "r²SCAN+rVV10 can choose the wrong magnetic order, or give one to a crystal that really has none."], "caution": "Some of these results are doubtful; see the notes after them.", "structure": {"cell": {"a": 7.58, "b": 13.105, "c": 7.863, "beta": 108.71}, "sites": [["Na", "4g", 0, 0.1673, 0], ["Y", "4h", 0, 0.332, 0.5], ["U", "2c", 0, 0, 0.5], ["Te", "4i", 0.2541, 0, 0.2645], ["Te", "8j", 0.2473, 0.1647, 0.738]], "relaxed_in": "r²SCAN+rVV10", "starting_structure": "a calculated one from the Alexandria database"}, "values": {"electron_mass_mₑ": 4.6, "electron_masses_by_direction_mₑ": {"at 2° from a": 2.8, "along b": 3.6, "at 2° from the normal to the ab plane": "over 50"}, "electron_density_of_states_mass_mₑ": 5.5, "effective_density_of_conduction_states_at_300_K_per_cm3": 3.2e+20, "distance_to_the_next_conduction_band_of_its_spin_eV": 0.07, "hole_mass_mₑ": 2.7, "hole_masses_by_direction_mₑ": {"at 10° from [101]": 1.3, "along b": 4.9, "at 13° from [10−1]": 7.3}, "hole_density_of_states_mass_mₑ": 4.1, "effective_density_of_valence_states_at_300_K_per_cm3": 2.1e+20, "distance_to_the_next_valence_band_of_its_spin_eV": 0.0}, "ground_state": {"method": "r²SCAN+rVV10", "program": "dft", "energy_above_hull_meV_per_atom": 45, "magnetic_order": "antiferromagnetic"}, "notes_on_the_results": {"notes": ["Electrons: 2.78 mₑ at 2° from a, 3.61 along b and 53 at 2° from the normal to the ab plane, with a harmonic mean of 4.57. Their density-of-states mass, with all bands and valleys, is 5.45 mₑ. At the edge's own wavevector, the next band of its spin lies 0.12 eV higher. Among the states within 0.1 eV of the edge, that vertical distance falls to about 0.07 eV.", "The gap of these bands, 0.67 eV, is well under HSE06's, 1.66, so their edges may be other states than the real ones, or have other shapes.", "The magnetic cell is twice as large as the crystal's primitive cell. That folds the bands, so the next band can be the same one, brought from another wavevector.", "The remaining notes are on the crystal's structure and ground state.", "The ground state's band edges weren't searched for again with spin–orbit coupling, so its gap with that may be too wide."], "on_the_method": {"known_error": "We have no test on magnets or on bands as narrow as its electrons', whose masses depend strongly on the functional, and whose real carriers often hop as small polarons."}}, "run_times": {"this_property": ["r²SCAN+rVV10 single point with band energies, 6 runs (22 atoms, 64 k-points, spin-polarised): from 87 s (bands at 2 k-points) to 8.5 min (bands at 320 k-points) on 16 vCPUs (Intel Xeon), summing to 28 min.", "BoltzTraP2, band interpolation and Boltzmann transport (22 atoms, 12 bands, 566 irreducible k-points): 5 s on 4 vCPUs (AMD EPYC).", "Together these used 7.5 vCPU-hours."]}}